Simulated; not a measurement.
{"formula": "NaGa(SeO4)2", "space_group": "C2/m", "property": "orbital make-up of the electronic states", "method": {"name": "r²SCAN, with Löwdin's projections of the states", "program": "our DFT code", "known_error": "In our tests on 61 crystals, our DFT code and VASP agreed within 0.05 eV on a centre and 1 point on a share nine times in ten, but another choice of orbitals often changes a share by 10 to 60% of itself, and typically moves a centre by 0.1 eV, or by 0.3 for an early metal's d and 0.7 for a metal's p."}, "notes": ["Our DFT code projects the states on free atoms' orbitals, made orthogonal by Löwdin's method, and our own script averages over energy, so counts and shares are approximate.", "A shell's centre is the mean energy of the middle 80% of its filled states, over all its element's atoms, and its marks are the means around their 10% and 90% points. Its count includes its share of the bonds, so a formally empty shell has one too.", "What a shell has below the lowest energy that is counted, as in the 2s bands of N, O and F, is left out, so its count can be short.", "Energies are from the valence-band top, and states are counted down to −12 eV, or −17 for Ga 4s. A shell may have gaps between its marks, so its centre is a mean and needn't be a level. Weight in a distant band can pull a mark far out, and the centre too.", "The shares of the highest filled and the lowest empty state are means over any states that are degenerate with them. Those within 0.3 eV can differ, since a flatter band nearby can outweigh that state.", "These states are calculated without spin–orbit coupling, which would split Se 4p.", "The remaining notes are on the crystal's structure and ground state.", "The gap in r²SCAN is typically 20 to 30% too narrow, by our tests."], "caution": "Some of these results are doubtful; see the notes after them.", "values": {"filled_shells": {"Ga 4s": {"electrons_per_atom": 0.5, "centre_eV": -7.34, "lower_mark_eV": -10.7, "upper_mark_eV": -3.2}, "Ga 4p": {"electrons_per_atom": 0.8, "centre_eV": -5.43, "lower_mark_eV": -9.8, "upper_mark_eV": -2.3}, "Se 4p": {"electrons_per_atom": 1.4, "centre_eV": -5.53, "lower_mark_eV": -7.0, "upper_mark_eV": -3.1}, "O 2p": {"electrons_per_atom": 4.9, "centre_eV": -2.43, "lower_mark_eV": -6.5, "upper_mark_eV": -0.6}}, "shares_within_0.3_eV_of_the_valence_band_top_percent": {"O 2p": 98, "the rest": 1}, "shares_within_0.3_eV_of_the_conduction_band_bottom_percent": {"O 2p": 30, "Ga 4s": 16, "Se 4p": 2, "Ga 4p": 1, "the rest": 52}, "shares_of_the_highest_filled_state_percent": {"O 2p": 99, "the rest": 1}, "shares_of_the_lowest_empty_state_percent": {"O 2p": 28, "Ga 4s": 16, "Se 4p": 1, "the rest": 55}}, "structure": {"cell": {"a": 8.119, "b": 5.392, "c": 7.122, "beta": 92.36}, "sites": [["Na", "2a", 0, 0, 0], ["Ga", "2c", 0, 0, 0.5], ["Se", "4i", 0.3645, 0, 0.7206], ["O", "4i", 0.2369, 0, 0.5341], ["O", "4i", 0.2852, 0, 0.9232], ["O", "8j", 0.0153, 0.2508, 0.296]], "relaxed_in": "r²SCAN", "starting_structure": "a calculated one, made by putting other elements into a structure from the Materials Project or the Crystallography Open Database and relaxing it with the learned potential PET-OMat"}, "ground_state": {"method": "r²SCAN", "program": "our DFT code", "energy_above_hull_meV_per_atom": 0, "magnetic_order": "none"}, "notes_on_the_results": {"notes": ["The rest of the states lies in shells that aren't named, such as most elements' outer s, or in no orbital, as between the atoms. At the conduction-band bottom it is so large that the named shells are a poor description. Most metals' empty p shells aren't projected on, so their neighbours' counts and shares take in part of that weight."]}, "run_times": {"this_property": ["Our DFT code, r²SCAN single point with density of states (12 atoms, 144 k-points, 1,352-point k-mesh for the density of states): 15 s on 16 vCPUs (AMD EPYC)."]}}